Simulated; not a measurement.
{"formula": "ZrO2", "space_group": "P4_2/nmc", "property": "point defect", "of": {"defect": "V on Zr's site"}, "method": {"name": "HSE06 supercell at one k-point, with the atoms relaxed from where r²SCAN left them after a search in PBEsol, and corrected for its size, with r²SCAN's changes of energy in a larger supercell of 144 atoms", "program": "VASP 6.6.1, with our DFT code for the band gap and the permittivities, and pydefect 0.10.1 for the correction", "known_error": "Twelve levels of V to Ni in five semiconductors, none an oxide or halide, lay 0.2 eV too near the valence band on average and up to 0.75; those tests had no larger supercell and no relaxation in the hybrid. This method failed a later check on 3d metals on a host atom's site, though it would have passed without the cases in Ge. It missed 10 of 29 measured levels, and we allowed at most a fifth. With each missed one put at a band edge, it was off by 22% of the gap on average, and a guess of mid-gap by 22%. That leaves out 16 more, which it hadn't settled or hadn't been run for. Of the 14 in hosts other than Ge it missed 1, and was off by 9%, against that guess's 22%."}, "notes": ["Charges from +1 to −3 were calculated, in a supercell of 60 atoms whose images lie 9.6 Å apart. There, at one mean-value k-point, away from Γ, VASP relaxed 28 defect structures with PBEsol, and then, with r²SCAN, the best at each charge that the defect held. A relaxation stops, often at its first step in the second functional, once it is predicted to gain under 4 meV more in the first or 8 meV in the second, and that gain is counted. One that runs out of steps may have up to 50 meV left. The size correction (after Kumagai and Oba) uses a static permittivity of 18 to 75 by axis.", "Only the nearest neighbours are listed, so longer bonds may be left out.", "The remaining notes are on the crystal's structure and ground state.", "The gap in r²SCAN is typically 20 to 30% too narrow, by our tests."], "caution": "Some of these results are doubtful; see the notes after them.", "structure": {"origin_choice": 2, "cell": {"a": 3.601, "c": 5.228}, "sites": [["Zr", "2a", 0.75, 0.25, 0.75], ["O", "4d", 0.25, 0.25, 0.0532]], "relaxed_in": "r²SCAN", "starting_structure": "a calculated one from the Materials Project"}, "values": {"host_band_gap_eV": 5.72, "stable_charges": [1, 0, -1, -2, -3], "transition_levels": [{"charges": "+1/0", "above_valence_band_eV": 2.41, "below_conduction_band_eV": 3.31}, {"charges": "0/-1", "above_valence_band_eV": 2.71, "below_conduction_band_eV": 3.0}, {"charges": "-1/-2", "above_valence_band_eV": 4.89, "below_conduction_band_eV": 0.83}, {"charges": "-2/-3", "above_valence_band_eV": 5.7, "below_conduction_band_eV": 0.01}], "capture_of_a_carrier": {"charge_before": 0, "captures": "electron", "zero_phonon_line_eV": 3.0, "relaxation_energy_eV": 1.41, "mean_phonon_energy_meV": 71, "huang_rhys_factor": 19.8, "classical_barrier_to_nonradiative_capture_eV": 0.45, "emission_peak_if_radiative_eV": 1.6, "emission_width_at_300_K_eV": 0.79}}, "ground_state": {"method": "r²SCAN", "program": "our DFT code", "energy_above_hull_meV_per_atom": 27, "magnetic_order": "none"}, "notes_on_the_results": {"notes": ["VASP then relaxed the perfect cell and six of the defect's structures in HSE06, on the same lattice. The perfect cell's atoms hardly moved. The valence-band top is the perfect cell's highest level, moved by r²SCAN's step from its k-point to the true top. The gap of 5.72 eV is HSE06's by our DFT code on r²SCAN's structure, plus the 0.01 eV by which relaxing widened it at the cell's k-point.", "With r²SCAN, VASP also relaxed the states that are stable or nearly so in a larger supercell, of 144 atoms whose images lie 12.7 Å apart, and corrected them likewise. That changed their energies by +0.22 eV at +1, +0.08 eV at 0, +0.03 eV at −1, +0.15 eV at −2 and +0.09 eV at −3. HSE06 wasn't run in that cell, and its energies at those charges are given the same changes. A still larger cell might move a level by up to as much again, either way.", "As the Fermi level rises through the gap, the defect's charge goes from +1 to 0, then −1, then −2, then −3. (+1/0) lies 2.41 eV above the valence-band top and 3.31 eV below the conduction-band bottom. (0/−1) lies 2.71 eV above the valence-band top and 3.00 eV below the conduction-band bottom. (−1/−2) lies 4.89 eV above the valence-band top and 0.83 eV below the conduction-band bottom. (−2/−3) lies 5.70 eV above the valence-band top and 0.01 eV below the conduction-band bottom.", "Counting from the valence-band top, the study from r²SCAN's energies, in HSE06's gap of 5.71 eV on r²SCAN's structure, has (+1/0) at 2.86 eV; (0/−1) at 3.08 eV; (−1/−2) at 5.01 eV.", "At a charge of +1, it has 4 O at 1.74 Å, where Zr had 8 O at 2.07 to 2.40 Å (of which 4 O are now 2.70 Å away). At a charge of 0, with one unpaired electron and 94% of the atoms' spin on one V, it has 6 O at 1.84 to 2.59 Å, where Zr had 8 O at 2.07 to 2.40 Å (of which 2 O are now 2.68 Å away). At a charge of −1, with two unpaired electrons and 98% of the atoms' spin on one V, it has 8 O at 1.98 to 2.56 Å, where Zr had 8 O at 2.07 to 2.40 Å. At a charge of −2, with three unpaired electrons and 97% of the atoms' spin on one V, it has 6 O at 2.11 to 2.23 Å, where Zr had 8 O at 2.07 to 2.40 Å (of which 2 O are now 2.84 Å away), and lies 0.3 Å off the site. At a charge of −3, with two unpaired electrons and 79% of the atoms' spin on one V, it has 6 O at 2.11 to 2.30 Å, where Zr had 8 O at 2.07 to 2.40 Å (of which 2 O are now 2.83 Å away), and lies 0.3 Å off the site.", "The defect's own relaxation in HSE06 gained 0.03 eV at +1, 0.01 eV at 0, 0.01 eV at −1, 0.03 eV at −2 and 0.04 eV at −3.", "At a charge of 0 the defect can capture an electron from the conduction-band bottom, which frees 3.00 eV. The atoms then move, by 2.6 amu^½ Å in mass-weighted distance, and give 1.41 eV to phonons, so the emission peaks at 1.60 eV. Of that relaxation, 0.44 eV is the correction for the cell's size, mostly for the ions' polarisation beyond it. The motion and its forces are only those within the cell. By the forces that set off that motion, the phonons' mean energy is 71 meV, and so the Huang–Rhys factor is 20. That makes the band 0.74 eV wide at half its height in the cold, and 0.79 eV at 300 K. The two states' parabolas cross 0.45 eV up, which is the classical barrier to capture without light. Any error in HSE06's gap passes into these energies. Stiff modes rule the phonons' mean energy, so the Huang–Rhys factor is a lower bound. This isn't the light of a transition within V's own d or f shells, which wasn't calculated. In our one test, HSE06 put the emission of C in GaN 0.6 eV too low.", "Where V has a partly filled d or f shell, its levels are less sure, since its starting structures and spins come from semilocal functionals, and a hybrid too can misplace such a shell. That near the conduction-band bottom, and at so high a charge, (−2/−3) may not lie in the gap at all, given the error of the correction for the cell's size.", "These further numbers aren't settled. Another state at a charge of −3 isn't counted, since some of the charge is in a band. If it is counted, then by HSE06's own states, at +1, 0, −1, −2 and −3, (−2/−3) lies 0.02 eV below the conduction-band bottom. The energy of so spread an electron depends on the cell. At its one k-point, the perfect crystal's lowest empty level lies 0.14 eV above the conduction-band bottom, and the electron gains up to 0.19 eV by exchange with itself.", "HSE06 often makes so wide a gap too narrow, by a few tenths of an eV or, in the widest, by over 2 eV, so levels may lie further from one edge or both than is given, and one just inside the true gap may be missed.", "The functionals r²SCAN, HSE06 and DD-RSH-CAM agree that this defect can turn positive (a donor level) or negative (an acceptor level), but not on its charges: in r²SCAN it is stable at a charge of +1, 0, −1 and −2; in HSE06 and DD-RSH-CAM at +1, 0, −1, −2 and −3. A level counts here however deep it is, and needn't dope the crystal. Further charges may be stable in r²SCAN. Of the levels that can be compared, (+1/0) differs most: r²SCAN, HSE06 and DD-RSH-CAM put it 50%, 42% and 34% of the way up their gaps, and differ by 16% of the gap. These results aren't independent: each hybrid starts from r²SCAN's structures and spins and tries no other charge, and r²SCAN takes HSE06's band edges.", "Across a series of dopants on Zr's site in this crystal, r²SCAN, HSE06 and DD-RSH-CAM mostly agree on the trend of the levels that all three give as values. Among 11 dopants, 37 pairs of those levels have the same charges and lie at least 5% of the gap apart in some functional, and all three put 35 of these pairs in the same order. That leaves out any level that one of them doesn't settle, on which they may agree less. On whether a dopant can turn positive, negative, both or neither anywhere in the gap, they agree for 9 of the 9 whose stable charges all three give.", "The remaining notes are on the crystal's structure and ground state.", "The crystal lies 27 meV per atom above another structure of this formula, a measured one (COD 2300296) in space group P2_1/c."]}, "run_times": {"this_property": ["Our DFT code, r²SCAN single point (6 atoms, 150 k-points): 6 s on 4 vCPUs (Intel Xeon).", "Our DFT code, HSE06 single point with band energies (6 atoms, 72 k-points, bands at 4 k-points): 11 s on 16 vCPUs (AMD EPYC).", "Our DFT code, r²SCAN single point with band energies (6 atoms, 256 k-points, bands at 4 k-points): 9 s on 4 vCPUs (Intel Xeon).", "Our DFT code, r²SCAN DFPT Γ-point phonons, permittivity and Born charges with their ground state (6 atoms, 150 k-points, further k-points of its own for the field's response): 19 s on 4 vCPUs (AMD EPYC).", "pydefect, finite-size charge corrections, 40 runs: 2 to 3 s each on 4 vCPUs, summing to 84 s.", "Its runs, timed or not, include those on the perfect crystal, and the semilocal search for the defect's structures."]}}